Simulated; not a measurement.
{"material": "amorphous SiO₂/largely crystalline HfO₂ with an oxide layer of 75% B and 25% Zr", "family": "dipole layers between amorphous silica and largely crystalline hafnia", "design": {"dopant": "B", "codopant": "Zr", "share": 25}, "added_cations_1e14_per_cm2": {"B": 5.44, "Zr": 1.81}, "method": "Learned potentials made this structure. NEP89 quenched the two films, and PET-MAD relaxed them, and then, with every mass set to 25 u, melted the middle of the stack at 5000 K, held it at 3200 K for 4.5 ps, cooled it to 1400 K in 9 ps and then to 100 K, and relaxed it. r²SCAN at 500 eV (PAW, Γ point, dipole correction) then relaxed it for up to 12 steps, towards 0.12 eV/Å. Atoms tagged 0 stayed where the potentials put them, and those tagged 2 moved as one body. The undoped stacks' and crystalline oxides' values were calculated beforehand in the DFT code, with the same PAW files. A threshold shift is the vacuum step of a blank, which is the same stack with a layer of HfO₂, less this stack's.", "check_against_measurements": "This method missed its check: for six elements, differences between mean shifts were 0.32 V off, where 0.25 was allowed and predicting no change gives 0.44. That supports a large change's direction, and not its size. The other quantities are unchecked. No measured shift was compared for B. No measured shift was compared for Zr.", "limits": "There is no silicon channel, gate metal or fixed charge, and the layer was put at the interface by hand. The potentials have no explicit long-range electrostatics. PET-MAD's energies favour large dipoles more than r²SCAN's do, so it probably exaggerates differences between layers. The slab's free faces can set its gap. The melt's height is fixed by an assumed volume for each oxide, which the added thickness mostly repeats.", "note": "This is one small glass. Its step scatters from glass to glass by 0.6 to 1.2 V, depending on the layer, so only the mean of many is a prediction. A state's shares are as the DFT code divides it among the atoms, and another division would give other shares.", "zero_of_the_shifts": "The blank only adds HfO₂ to HfO₂, which should shift nothing, yet its vacuum step lies 0.26 ± 0.05 V from that of the stack with no layer, for an unknown cause. So the zero of these shifts is unsure by about that much, and those from the blank were mostly more negative than the measured ones. This layer's mean shift is negative from the blank and positive from the stack with no layer, so the calculation doesn't show which way it moves a threshold.", "threshold_shift_of_all_cells_V": {"mean": -0.006, "standard_error": 0.083, "cells": 126, "mean_from_the_stack_with_no_layer": 0.252}, "r2SCAN": {"vacuum_step_hafnia_less_silica_eV": -0.395, "slab_gap_eV": 4.472, "highest_filled_state_shares": {"O": 0.95, "Si": 0.0, "Hf": 0.05, "B": 0.0, "Zr": 0.0}, "lowest_empty_state_shares": {"O": 0.64, "Si": 0.23, "Hf": 0.09, "B": 0.03, "Zr": 0.0}, "threshold_shift_V": -1.13, "largest_force_left_eV_per_angstrom": 1.025, "dopants": {"B": {"effective_coordination_number": 2.98, "oxygen_bond_angstrom": 1.372, "share_of_its_oxygens_on_Si": 0.47, "share_of_its_oxygens_on_Hf": 0.33}, "Zr": {"effective_coordination_number": 5.64, "oxygen_bond_angstrom": 2.104, "share_of_its_oxygens_on_Si": 0.18, "share_of_its_oxygens_on_Hf": 0.73}}, "Si_O_Si_bridges": 43, "oxygens_on_one_Si": 10, "O_O_bonds": 0}, "structure_from_the_learned_potentials": {"cell_angstrom": [10.5, 10.5, 29.0], "elements": "O Si Si O O O Si O O O O Si O Si Si O Si Si O O O Si Si O O O O O O O O O Si O O O Si Si O O O Si O O O O Si O Si O Si O O O O Si O O Si Si O O Si Si O O Si O Si O O O Hf O O Hf O O Hf O O O Hf Hf Hf O O Hf O O Hf O O Hf O O O Hf O O O O O O Hf Hf O O O O O O O O O O O Hf Hf O O O O O O Hf Hf O O Hf O O Hf Hf Hf O O O O Hf O Hf Hf Hf O B O B B O B O O O O O O O O Zr B O O B Zr", "tags": "110111100111101011111011101101111001010000000011000001100111110010010000122122112221122122111222111111122111211212221221112122122211222221111221111111111111111111111", "positions_angstrom": [[1.517, 2.352, 9.436], [1.925, 8.524, 9.534], [0.545, 3.571, 8.941], [6.459, 2.088, 16.175], [0.068, 4.462, 10.189], [4.647, 10.301, 16.07], [5.446, 1.672, 12.072], [4.433, 6.752, 5.354], [5.133, 9.379, 5.85], [8.666, 9.514, 11.122], [4.828, 5.464, 9.574], [9.477, 5.404, 10.924], [7.896, 8.704, 13.656], [8.955, 9.348, 6.991], [5.096, 9.404, 11.911], [5.259, 4.156, 5.41], [0.541, 7.634, 12.199], [8.96, 9.584, 12.756], [9.113, 0.597, 13.316], [6.001, 0.167, 12.501], [8.567, 4.44, 11.875], [8.358, 6.497, 8.244], [2.887, 0.705, 12.875], [6.37, 2.962, 12.409], [5.194, 1.561, 10.447], [4.256, 7.725, 7.792], [8.802, 6.366, 9.792], [10.019, 6.416, 12.019], [6.817, 6.023, 8.168], [4.053, 1.854, 12.872], [10.399, 8.855, 13.009], [5.394, 7.883, 12.38], [5.866, 0.355, 9.56], [9.848, 2.943, 7.967], [9.446, 10.3, 8.205], [3.573, 9.793, 12.351], [4.066, 5.213, 5.788], [1.325, 0.974, 10.295], [5.896, 3.523, 7.82], [5.955, 1.586, 5.895], [10.474, 4.151, 5.677], [6.244, 3.152, 6.274], [1.408, 8.662, 8.028], [2.59, 8.597, 5.787], [10.284, 9.016, 6.065], [8.441, 7.936, 7.564], [6.988, 4.249, 11.659], [10.205, 0.852, 10.347], [6.064, 0.06, 6.508], [7.864, 3.404, 6.088], [1.165, 8.214, 6.495], [2.559, 4.74, 5.34], [1.379, 4.453, 7.844], [7.466, 0.647, 9.608], [1.774, 1.208, 11.822], [1.242, 4.994, 6.292], [0.971, 6.608, 6.323], [2.794, 7.093, 9.582], [6.093, 0.517, 16.239], [8.946, 0.017, 9.804], [5.378, 9.473, 10.305], [6.925, 4.017, 10.062], [9.262, 3.897, 6.752], [3.867, 6.323, 8.581], [0.906, 8.175, 10.732], [5.434, 0.229, 8.008], [4.122, 8.143, 6.193], [2.178, 10.153, 9.791], [6.134, 4.733, 8.882], [9.126, 5.378, 7.394], [7.634, 10.082, 6.351], [3.843, 5.244, 7.387], [2.379, 4.901, 16.49], [5.581, 7.689, 21.843], [5.58, 10.412, 21.649], [0.268, 2.395, 18.097], [9.08, 7.688, 21.841], [7.332, 5.202, 23.604], [7.328, 7.732, 18.337], [7.329, 6.416, 19.963], [9.083, 10.412, 21.65], [0.33, 2.762, 23.654], [9.081, 3.909, 23.231], [9.107, 5.042, 19.411], [9.009, 10.353, 19.489], [3.83, 5.203, 23.604], [9.079, 2.438, 21.841], [3.586, 8.756, 16.822], [3.83, 8.011, 23.656], [7.33, 2.761, 23.66], [0.234, 7.821, 18.344], [0.377, 3.951, 19.426], [0.332, 6.504, 19.969], [9.082, 9.158, 23.233], [0.331, 8.011, 23.656], [0.332, 10.453, 23.607], [7.172, 10.173, 15.342], [2.044, 5.286, 19.502], [6.286, 5.688, 11.971], [4.77, 6.028, 13.704], [9.088, 6.489, 18.0], [6.833, 7.835, 15.67], [0.28, 1.216, 20.014], [0.33, 5.203, 23.604], [2.081, 3.908, 23.231], [5.949, 5.997, 15.808], [2.283, 8.768, 18.396], [7.266, 1.138, 20.008], [7.33, 10.451, 23.606], [0.833, 3.637, 16.483], [5.418, 3.261, 18.629], [9.082, 5.162, 21.647], [3.886, 6.009, 19.974], [2.082, 10.411, 21.649], [5.581, 5.163, 21.648], [5.581, 2.438, 21.844], [7.379, 9.052, 19.858], [5.581, 3.909, 23.231], [7.33, 6.574, 22.131], [2.904, 4.12, 18.162], [9.09, 1.291, 18.057], [0.225, 9.209, 19.766], [2.081, 2.437, 21.842], [5.291, 8.606, 18.315], [3.831, 2.762, 23.657], [3.83, 1.322, 22.132], [5.697, 4.958, 19.501], [7.331, 8.01, 23.658], [2.08, 5.162, 21.648], [2.081, 9.158, 23.232], [1.525, 6.268, 17.684], [6.194, 5.954, 17.744], [0.33, 6.573, 22.13], [5.582, 9.159, 23.233], [0.329, 1.323, 22.131], [2.08, 7.689, 21.84], [3.831, 10.452, 23.608], [3.852, 0.585, 19.918], [9.438, 2.446, 14.747], [1.938, 10.474, 19.474], [0.361, 5.608, 14.707], [7.33, 1.323, 22.133], [3.83, 6.574, 22.13], [5.667, 10.197, 19.553], [4.377, 4.532, 15.443], [1.432, 5.902, 13.953], [1.707, 6.926, 13.094], [7.302, 8.896, 14.895], [9.72, 1.14, 14.436], [6.475, 0.387, 17.846], [5.469, 6.549, 12.605], [1.832, 9.307, 15.831], [7.536, 3.89, 19.696], [2.218, 0.575, 14.304], [2.543, 5.026, 14.188], [8.906, 3.773, 17.512], [3.922, 6.931, 16.193], [9.014, 8.935, 17.916], [1.728, 1.114, 17.889], [9.396, 4.231, 15.555], [1.36, 10.369, 15.14], [7.586, 5.048, 15.242], [0.061, 0.363, 15.223], [3.908, 5.157, 14.336], [7.187, 2.429, 18.138]]}, "structure_after_r2SCAN": {"cell_angstrom": [10.5, 10.5, 29.0], "elements": "O Si Si O O O Si O O O O Si O Si Si O Si Si O O O Si Si O O O O O O O O O Si O O O Si Si O O O Si O O O O Si O Si O Si O O O O Si O O Si Si O O Si Si O O Si O Si O O O Hf O O Hf O O Hf O O O Hf Hf Hf O O Hf O O Hf O O Hf O O O Hf O O O O O O Hf Hf O O O O O O O O O O O Hf Hf O O O O O O Hf Hf O O Hf O O Hf Hf Hf O O O O Hf O Hf Hf Hf O B O B B O B O O O O O O O O Zr B O O B Zr", "tags": "110111100111101011111011101101111001010000000011000001100111110010010000122122112221122122111222111111122111211212221221112122122211222221111221111111111111111111111", "positions_angstrom": [[1.589, 2.41, 9.477], [1.988, 8.576, 9.502], [0.545, 3.571, 8.941], [7.056, 2.747, 16.062], [0.096, 4.495, 10.168], [5.146, 10.998, 16.0], [5.513, 1.723, 12.066], [4.433, 6.752, 5.354], [5.133, 9.379, 5.85], [8.738, 9.673, 11.115], [4.823, 5.451, 9.568], [9.545, 5.47, 10.915], [8.135, 9.098, 13.718], [8.955, 9.348, 6.991], [5.402, 9.476, 11.847], [5.259, 4.156, 5.41], [0.633, 7.748, 12.118], [9.175, 9.847, 12.703], [9.429, 0.889, 13.136], [6.216, 0.281, 12.446], [8.642, 4.495, 11.859], [8.358, 6.497, 8.244], [3.043, 0.529, 12.877], [6.402, 3.036, 12.398], [5.232, 1.616, 10.439], [4.256, 7.725, 7.792], [8.828, 6.405, 9.788], [10.147, 6.491, 11.976], [6.817, 6.023, 8.168], [4.137, 1.759, 12.921], [10.546, 8.988, 12.945], [5.95, 8.027, 12.253], [5.962, 0.462, 9.523], [9.848, 2.943, 7.967], [9.446, 10.3, 8.205], [3.847, 9.72, 12.265], [4.066, 5.213, 5.788], [1.447, 0.991, 10.295], [5.896, 3.523, 7.82], [5.955, 1.586, 5.895], [10.474, 4.151, 5.677], [6.244, 3.152, 6.274], [1.408, 8.662, 8.028], [2.59, 8.597, 5.787], [10.284, 9.016, 6.065], [8.441, 7.936, 7.564], [7.074, 4.277, 11.614], [10.326, 0.897, 10.286], [6.064, 0.06, 6.508], [7.864, 3.404, 6.088], [1.165, 8.214, 6.495], [2.559, 4.74, 5.34], [1.379, 4.453, 7.844], [7.554, 0.822, 9.553], [1.905, 1.064, 11.848], [1.242, 4.994, 6.292], [0.971, 6.608, 6.323], [2.815, 7.118, 9.585], [6.61, 1.202, 16.166], [9.01, 0.124, 9.777], [5.617, 9.541, 10.242], [6.986, 4.012, 10.024], [9.262, 3.897, 6.752], [3.867, 6.323, 8.581], [0.896, 8.304, 10.64], [5.434, 0.229, 8.008], [4.122, 8.143, 6.193], [2.316, 10.202, 9.718], [6.134, 4.733, 8.882], [9.126, 5.378, 7.394], [7.634, 10.082, 6.351], [3.843, 5.244, 7.387], [2.781, 5.22, 16.508], [6.186, 8.317, 21.745], [6.185, 11.04, 21.552], [0.835, 2.97, 18.068], [9.686, 8.316, 21.744], [7.938, 5.831, 23.507], [7.99, 8.347, 18.147], [7.954, 7.056, 19.85], [9.688, 11.04, 21.552], [0.935, 3.39, 23.557], [9.686, 4.538, 23.134], [9.711, 5.737, 19.327], [9.618, 10.939, 19.375], [4.435, 5.831, 23.507], [9.684, 3.066, 21.744], [4.363, 9.359, 16.892], [4.435, 8.639, 23.559], [7.936, 3.389, 23.562], [0.885, 8.558, 17.914], [0.884, 4.571, 19.346], [0.939, 7.113, 19.863], [9.687, 9.787, 23.135], [0.937, 8.639, 23.558], [0.937, 11.082, 23.509], [7.645, 10.752, 15.316], [2.58, 5.921, 19.444], [6.379, 5.716, 11.846], [5.156, 6.402, 13.7], [9.728, 7.15, 17.847], [7.453, 8.429, 15.917], [0.892, 1.816, 19.93], [0.935, 5.832, 23.507], [2.687, 4.537, 23.133], [6.444, 6.577, 15.785], [3.029, 9.355, 18.388], [7.847, 1.756, 19.913], [7.936, 11.08, 23.509], [1.262, 4.042, 16.323], [5.984, 3.932, 18.518], [9.688, 5.791, 21.549], [4.471, 6.602, 19.844], [2.687, 11.04, 21.552], [6.187, 5.791, 21.551], [6.187, 3.066, 21.746], [7.981, 9.675, 19.696], [6.187, 4.538, 23.134], [7.936, 7.202, 22.033], [3.269, 4.507, 18.193], [9.66, 1.9, 17.985], [0.842, 9.823, 19.472], [2.687, 3.065, 21.744], [5.861, 9.242, 18.215], [4.436, 3.39, 23.56], [4.436, 1.951, 22.035], [6.314, 5.593, 19.44], [7.937, 8.639, 23.561], [2.685, 5.791, 21.55], [2.686, 9.787, 23.134], [2.124, 6.787, 17.527], [6.801, 6.538, 17.672], [0.935, 7.201, 22.032], [6.187, 9.787, 23.135], [0.935, 1.951, 22.034], [2.686, 8.317, 21.742], [4.436, 11.081, 23.51], [4.466, 1.224, 19.816], [9.851, 2.825, 14.482], [2.557, 11.082, 19.373], [0.659, 5.92, 14.524], [7.935, 1.951, 22.035], [4.436, 7.202, 22.033], [6.282, 10.839, 19.494], [4.776, 5.077, 15.561], [1.769, 6.204, 13.847], [1.946, 7.132, 12.861], [7.749, 9.441, 14.999], [10.023, 1.488, 14.248], [6.967, 1.076, 17.768], [5.819, 6.717, 12.541], [1.584, 9.469, 16.204], [8.144, 4.523, 19.61], [2.469, 0.092, 14.307], [2.943, 5.486, 14.239], [9.402, 4.367, 17.369], [4.686, 7.681, 16.035], [9.567, 9.609, 17.72], [2.257, 1.646, 17.756], [9.745, 4.6, 15.387], [1.401, 10.404, 15.213], [8.018, 5.584, 15.066], [0.282, 0.694, 15.09], [4.308, 5.616, 14.416], [7.755, 3.079, 18.091]]}, "run_times": ["melt and quench of 2 cells with the learned potential PET-MAD, 64 runs (165 atoms): 2,003 to 8,393 s each on 4 vCPUs (AMD EPYC, Intel Xeon).", "r²SCAN relaxation, 128 runs (165 atoms): 113 to 844 s each on 16 vCPUs (AMD EPYC, Intel Xeon).", "HSE06 single point, 4 runs (165 atoms): 447 to 680 s each on 16 vCPUs (AMD EPYC, Intel Xeon)."]}